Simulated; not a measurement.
{"formula": "BaBi2B4O10", "space_group": "P2_1/c", "property": "refractive index and optical absorption", "method": {"name": "r²SCAN with spin–orbit coupling, by independent particles, with the shift that would give HSE06's gap without the coupling, and without excitons, local fields or phonons", "program": "dft", "known_error": "In our tests it missed 15 measured gaps of compounds of Tl, Pb or Bi by 0.4 eV on average, mostly too low, and eight refractive indices were 4% too high."}, "notes": ["Each transition is smeared by 0.1 eV, which limits how well an onset is placed.", "The remaining notes are on the crystal's structure and ground state.", "With spin–orbit coupling a gap in r²SCAN is usually too narrow, so it needn't be nearer the real one than the gap without."], "caution": "The crystal's structure or ground state is in some doubt; see the notes after the results.", "values": {"refractive_index_at_long_wavelengths": 1.98, "electronic_permittivity": 3.93, "refractive_index_at_589_nm": 2.03, "refractive_index_at_589_nm_by_polarisation": {"at 3° from c": 2.0, "along b": 2.03, "nearly perpendicular to the bc plane": 2.06}, "birefringence_at_long_wavelengths": 0.051, "birefringence_at_589_nm": 0.06, "abbe_number": 28, "onset_of_direct_absorption_at_1_per_μm_eV": 4.37, "onset_above_band_gap_eV": 0.08, "onset_of_direct_absorption_at_10_per_μm_eV": 4.64, "direct_absorption_at_589_nm_per_μm": 0, "efficiency_of_an_ideal_solar_cell_0.5_μm_thick_by_direct_absorption_percent": 0.0}, "structure": {"cell": {"a": 10.173, "b": 6.392, "c": 12.491, "beta": 102.99}, "sites": [["Ba", "4e", 0.1276, 0.0936, 0.3765], ["Bi", "4e", 0.273, 0.6493, 0.6283], ["Bi", "4e", 0.4834, 0.178, 0.6169], ["B", "4e", 0.0063, 0.1094, 0.1048], ["B", "4e", 0.1971, 0.1292, 0.659], ["B", "4e", 0.2166, 0.5842, 0.3276], ["B", "4e", 0.3879, 0.2049, 0.8297], ["O", "4e", 0.0556, 0.5818, 0.6374], ["O", "4e", 0.0889, 0.2353, 0.5766], ["O", "4e", 0.1264, 0.6641, 0.3996], ["O", "4e", 0.1323, 0.0083, 0.73], ["O", "4e", 0.2733, 0.5024, 0.0966], ["O", "4e", 0.2874, 0.7272, 0.7982], ["O", "4e", 0.2889, 0.2124, 0.2257], ["O", "4e", 0.313, 0.0653, 0.8885], ["O", "4e", 0.4385, 0.124, 0.4054], ["O", "4e", 0.4959, 0.0965, 0.7901]], "relaxed_in": "r²SCAN", "starting_structure": "a calculated one from the Materials Project"}, "ground_state": {"method": "r²SCAN", "program": "dft", "energy_above_hull_meV_per_atom": 0, "magnetic_order": "none"}, "notes_on_the_results": {"notes": ["Every transition is moved up by 0.78 eV, which without the coupling would make the least direct gap 4.74 eV, as in HSE06. The coupling narrows r²SCAN's least direct gap by 0.41 eV, to 3.55 eV, which the shift makes 4.33 eV. It narrows r²SCAN's band gap by 0.41 eV, and the same change turns the 4.70 eV in HSE06 into 4.29 eV.", "Some polarisation reaches 1 per μm at 4.33 eV, and at 4.47 eV all of them do, a spread of 0.14 eV. The first polarisation lies along b and the last at 37° from a, 90° apart.", "Up to 11 eV, the mean ε₂, smoothed, has peaks of 3.0 at 5.6 eV, 3.5 at 6.7 eV and 3.7 at 8.4 eV.", "Without the coupling, by the same functional and shift, absorption would reach 1 per μm at 4.82 eV, which is 0.12 eV above its band gap of 4.70 eV; the spread between polarisations would be 0.25 eV; the index at 589 nm would be 2.00; the Abbe number would be 34.3; a film's efficiency would be 0.0%.", "The remaining notes are on the crystal's structure and ground state.", "The ground state's band edges weren't searched for again with spin–orbit coupling, so its gap with that may be too wide.", "Without spin–orbit coupling, a wide gap in r²SCAN of an oxide of Bi is typically within about 10% of the measured edge of absorption."]}, "run_times": {"this_property": ["r²SCAN single point (68 atoms, 18 k-points): 20 s on 16 vCPUs (AMD EPYC).", "HSE06 single point with band energies (68 atoms, 12 k-points, bands at 8 k-points): 1.7 min on 32 vCPUs (AMD EPYC).", "r²SCAN+SOC single point with band energies (68 atoms, 18 k-points, with a search for the band edges over many further k-points): 1.9 min on 16 vCPUs (AMD EPYC).", "r²SCAN+SOC single point with independent-particle optics (68 atoms, 18 k-points, 144-point k-mesh for the optics, 400 empty bands): 2.1 h on 32 vCPUs (AMD EPYC).", "r²SCAN single point with independent-particle optics, 2 runs (68 atoms, 200 empty bands): 9.6 min (18 k-points, 144-point k-mesh for the optics) and 22 min (24 k-points) on 16 vCPUs (AMD EPYC).", "Together these used 77 vCPU-hours."]}}